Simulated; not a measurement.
{"formula": "C8H12MgN2O8", "space_group": "P2_1/c", "property": "spin–orbit splittings at the band edges", "method": {"name": "r²SCAN with spin–orbit coupling", "program": "dft", "known_error": "In our tests on 11 semiconductors with no atom heavier than tellurium, r²SCAN's split-off energies were typically 5% under the measured ones (in Carrier and Wei, arXiv:cond-mat/0403409), while its gaps are usually too narrow, and its spin splittings have had only one test against measurement (Sakano et al., arXiv:1205.3005)."}, "notes": ["The bands, and so the gap, were made self-consistent with spin–orbit coupling, with no atom moved.", "The crystal has an inversion, which with time reversal keeps every level twofold, so no band's spins are split.", "Coordinates of k are in the reciprocal axes of the conventional cell.", "The remaining notes are on the crystal's structure and ground state.", "The gap in r²SCAN+rVV10 is typically 20 to 30% too narrow, by our tests."], "structure": {"cell": {"a": 7.603, "b": 9.385, "c": 7.37, "beta": 108.71}, "sites": [["N", "4e", 0.3596, 0.079, 0.5377], ["H", "4e", 0.1446, 0.0865, 0.6534], ["H", "4e", 0.2223, 0.609, 0.9199], ["H", "4e", 0.2561, 0.2508, 0.6514], ["H", "4e", 0.3466, 0.5874, 0.549], ["H", "4e", 0.3374, 0.6137, 0.1705], ["H", "4e", 0.3569, 0.079, 0.039], ["Mg", "2a", 0, 0, 0], ["C", "4e", 0.0521, 0.1892, 0.3808], ["C", "4e", 0.2052, 0.155, 0.5691], ["C", "4e", 0.348, 0.5754, 0.0339], ["C", "4e", 0.4937, 0.1521, 0.5007], ["O", "4e", 0.0301, 0.6936, 0.6343], ["O", "4e", 0.0161, 0.094, 0.2553], ["O", "4e", 0.2896, 0.4995, 0.5748], ["O", "4e", 0.4948, 0.2146, 0.9954]], "relaxed_in": "r²SCAN+rVV10", "starting_structure": "a measured one from the Crystallography Open Database"}, "values": {"r²SCAN_gap_without_the_coupling_eV": 4.56, "r²SCAN_gap_with_the_coupling_eV": 4.56, "valence_top_at": "Γ", "conduction_bottom_at": "zone-boundary point k = (0.5, 0, 0)", "valence_spin_splitting_meV": 0, "valence_spin_splitting_coefficient_α_eV_Å": 0, "conduction_spin_splitting_meV": 0, "conduction_spin_splitting_coefficient_α_eV_Å": 0}, "ground_state": {"method": "r²SCAN+rVV10", "program": "dft", "energy_above_hull_meV_per_atom": 128, "magnetic_order": "none"}, "notes_on_the_results": {"notes": ["Without the coupling, neither edge is a threefold level that lies clear of the other bands, so no split-off energy is given."]}, "run_times": {"this_property": ["r²SCAN single point, 2 runs (62 atoms): 8 s (20 k-points) and 13 s (90 k-points) on 16 vCPUs (AMD EPYC).", "r²SCAN single point with band energies, 2 runs (62 atoms, 20 k-points): 12 s (bands at 20 k-points) and 22 s (bands at 71 k-points) on 16 vCPUs (AMD EPYC).", "r²SCAN+SOC single point with band energies (62 atoms, 20 k-points, with a search for the band edges over many further k-points): 34 s on 16 vCPUs (AMD EPYC).", "Together these used 24 vCPU-minutes."]}}